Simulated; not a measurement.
{"formula": "CrIrI6", "space_group": "C2", "property": "effective masses", "method": {"name": "r²SCAN+U+rVV10 without spin–orbit coupling or phonons, as the bare bands' conductivity masses, averaged over each edge's carriers at 300 K", "program": "The DFT code and BoltzTraP2 26.3.1", "known_error": "We have no test on magnets, whose masses depend strongly on the functional and the U."}, "notes": ["The layers lie in the ab plane.", "A carrier's mass is the harmonic mean over directions.", "The distance to the next band is the least at one k-point, among the states within 0.1 eV of the edge.", "A density-of-states mass is that of one band with both spins which would hold as many carriers.", "Spin–orbit coupling on its heavy atoms can change the masses markedly.", "The moments are held in their order, which a real crystal may have lost at 300 K. Another order, even of nearly the same energy, can halve or double a heavy mass.", "These masses can depend strongly on the U, and with the same U two codes differed by a quarter in one of our tests. Real carriers in such a crystal may hop as small polarons, which are left out.", "Coordinates of k are in the reciprocal axes of the conventional cell.", "The remaining notes are on the crystal's structure and ground state.", "In our tests on five chlorides and bromides, the gap in r²SCAN with a U was up to 1.5 eV too narrow.", "r²SCAN+U+rVV10 can choose the wrong magnetic order, or give one to a crystal that really has none."], "caution": "Some of these results are doubtful; see the notes after them.", "structure": {"cell": {"a": 6.857, "b": 11.869, "c": 6.95, "beta": 108.1}, "sites": [["Cr", "2a", 0, 0, 0], ["Ir", "2a", 0, 0.3332, 0], ["I", "4c", 0.2209, 0.1698, 0.2351], ["I", "4c", 0.2438, 0.4892, 0.2324], ["I", "4c", 0.2467, 0.3408, 0.7681]], "relaxed_in": "r²SCAN+U+rVV10 (U = 1 eV on Cr)", "starting_structure": "a calculated one from the Open Quantum Materials Database"}, "values": {"electron_mass_mₑ": 2.4, "electron_masses_by_direction_mₑ": {"at 6° from [101]": 1.1, "along b": 3.3, "at 7° from [10−1]": 13}, "electron_mass_within_layers_mₑ": 3.5, "electron_density_of_states_mass_mₑ": 4.3, "effective_density_of_conduction_states_at_300_K_per_cm3": 2.3e+20, "conduction_bottom_at": "zone-boundary point k = (0.5, 0.5, 0)", "distance_to_the_next_conduction_band_of_its_spin_eV": 0.03, "distance_to_the_conduction_bottom_of_the_other_spin_eV": 0.71, "hole_mass_mₑ": 2.2, "hole_masses_by_direction_mₑ": {"at 4° from the normal to the ab plane": 1.4, "along b": 2.2, "at 4° from a": 5.5}, "hole_mass_within_layers_mₑ": 3.1, "hole_density_of_states_mass_mₑ": 1.8, "effective_density_of_valence_states_at_300_K_per_cm3": 6.2e+19, "valence_top_at": "zone-boundary point k = (0, 1, 0)", "distance_to_the_next_valence_band_of_its_spin_eV": 0.14, "distance_to_the_valence_top_of_the_other_spin_eV": 0.04}, "ground_state": {"method": "r²SCAN+U+rVV10", "program": "dft", "energy_above_hull_meV_per_atom": 11, "magnetic_order": "ferromagnetic", "kind_of_order_is_decided_in_this_method": false}, "notes_on_the_results": {"notes": ["The gap of these bands, 0.96 eV, is well under HSE06's, 1.74, but HSE06 can overstate the gaps of such compounds, so either may be the nearer.", "The remaining notes are on the crystal's structure and ground state.", "The magnetic order is undecided, since the lowest states are too close to rank with confidence.", "The gap depends on the order: in r²SCAN+U+rVV10 and on the same k-points, another state, with opposed spins and no net moment, has a gap that is 0.13 eV wider."]}, "run_times": {"this_property": ["r²SCAN+U+rVV10 single point with band energies, 6 runs (8 atoms, 288 k-points, spin-polarised): from 46 s (bands at 1 k-point) to 2.1 min (bands at 320 k-points) on 16 vCPUs, summing to 6.9 min.", "BoltzTraP2, band interpolation and Boltzmann transport (8 atoms, 7 bands, 587 irreducible k-points): 8 s on 4 vCPUs (AMD EPYC).", "Together these used 1.8 vCPU-hours."]}}